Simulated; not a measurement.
{"formula": "NdAgPb", "space_group": "P6_3mc", "property": "Seebeck coefficient against doping and temperature", "of": {"carriers": "electrons"}, "method": {"name": "Boltzmann equation at a constant relaxation time, on HSE06's bands without spin–orbit coupling, as our own script fitted them to its levels and r²SCAN's", "program": "Our DFT code and BoltzTraP2 26.3.1", "known_error": "In our tests on five undoped semimetals at 300 K, it had the wrong sign in two, and missed the measured coefficients by 8 to 79 μV/K, while it gave another, Fe₂VAl, a false gap of about 1 eV. In later tests with our DFT code on ScAs and WSi₂, whose bands overlap by over 1 eV, it had the right signs, and missed their small coefficients by up to 7 μV/K. Our only test on a doped crystal whose bands overlap by over 0.1 eV in r²SCAN was Cu₃SbSe₄, which is really a semiconductor, and there it missed measured coefficients by up to 370 μV/K. Those tests were with spin–orbit coupling."}, "notes": ["Each mass is that of one parabolic band with as many electrons and the same conductivity or Seebeck coefficient. Those are of the electrons alone, and count the undoped crystal's own among them.", "The values without an axis are for grains of all orientations side by side.", "While one sign of carrier conducts, the coefficient depends on how the relaxation time changes with energy, and not on its length. The second set of values has scattering in proportion to the density of states, which in doped crystals missed measurements by more, nearly always falling short, and sometimes had the wrong sign. Among undoped semimetals it had the measured sign in CoSi, NbP, NbAs, TaAs and ScAs, but on r²SCAN's bands not in Fe₂VAl.", "Doping only moves the Fermi level in the static crystal's bands, which is crude at 10²¹ per cm³. Phonon drag and polarons are left out, and whether the crystal can be so doped or so heated isn't calculated.", "The remaining notes are on the crystal's structure and ground state.", "Nd is calculated as trivalent, with its 4f electrons held in the core, so their moment and levels are left out. Its PAW file is pslibrary's, regenerated with an added f projector that was set by agreement with VASP.", "The ground state's values with spin–orbit coupling are our DFT code's without it, plus the changes that VASP finds in r²SCAN, since our DFT code can't add it with our PAW files that hold 4f electrons in the core."], "caution": "Some of these results are doubtful; see the notes after them.", "structure": {"cell": {"a": 4.853, "c": 7.733}, "sites": [["Nd", "2a", 0, 0, 0], ["Ag", "2b", "1/3", "2/3", 0.1899], ["Pb", "2b", "1/3", "2/3", 0.7815]], "relaxed_in": "r²SCAN", "starting_structure": "a calculated one from the Materials Project"}, "values": {"net_doping_per_cm3": [1e+18, 1e+19, 1e+20, 1e+21], "seebeck_coefficient_microvolt_per_K": {"300 K": [-17, -17, -17, -17], "600 K": [-26, -26, -28, -31], "900 K": [-29, -29, -33, -42]}, "seebeck_coefficient_with_scattering_by_density_of_states_microvolt_per_K": {"300 K": [22, 22, 19, 20], "600 K": [53, 53, 51, 32], "900 K": [55, 55, 57, 50]}, "seebeck_coefficient_by_axis_microvolt_per_K": {"a": {"300 K": [-15, -15, -15, -11], "600 K": [-22, -22, -23, -22], "900 K": [-23, -24, -26, -29]}, "c": {"300 K": [-27, -27, -29, -36], "600 K": [-46, -46, -52, -64], "900 K": [-54, -55, -63, -84]}}, "conductivity_over_relaxation_time_1e18_per_ohm_m_s": {"300 K": [59, 59, 62, 86], "600 K": [59, 59, 62, 84], "900 K": [60, 60, 62, 83]}, "conductivity_over_relaxation_time_by_axis_1e18_per_ohm_m_s": {"a": {"300 K": [74, 74, 78, 100], "600 K": [74, 74, 77, 98], "900 K": [74, 75, 77, 95]}, "c": {"300 K": [28, 28, 31, 57], "600 K": [30, 30, 32, 58], "900 K": [32, 32, 34, 58]}}, "undoped_seebeck_coefficient_microvolt_per_K": {"300 K": -17, "600 K": -26, "900 K": -29}, "undoped_seebeck_coefficient_with_scattering_by_density_of_states_microvolt_per_K": {"300 K": 22, "600 K": 53, "900 K": 54}, "undoped_seebeck_coefficient_by_axis_microvolt_per_K": {"a": {"300 K": -15, "600 K": -22, "900 K": -23}, "c": {"300 K": -27, "600 K": -46, "900 K": -54}}, "undoped_conductivity_over_relaxation_time_1e18_per_ohm_m_s": {"300 K": 59, "600 K": 59, "900 K": 60}, "undoped_conductivity_over_relaxation_time_by_axis_1e18_per_ohm_m_s": {"a": {"300 K": 74, "600 K": 74, "900 K": 74}, "c": {"300 K": 28, "600 K": 30, "900 K": 32}}, "undoped_carriers_of_each_sign_per_cm3": {"300 K": 2.6e+20, "600 K": 2.8e+20, "900 K": 3.3e+20}, "fermi_level_above_the_conduction_band_bottom_eV": {"300 K": [0.12, 0.12, 0.14, 0.28], "600 K": [0.11, 0.11, 0.13, 0.27], "900 K": [0.08, 0.08, 0.1, 0.25]}, "conductivity_mass_in_electron_masses": {"300 K": [0.39, 0.39, 0.41, 0.57], "600 K": [0.44, 0.44, 0.45, 0.6], "900 K": [0.51, 0.51, 0.52, 0.65]}, "seebeck_mass_in_electron_masses": {"300 K": [1.0, 1.0, 1.1, 1.3], "600 K": [1.1, 1.1, 1.1, 1.3], "900 K": [1.2, 1.2, 1.2, 1.2]}, "highest_power_factor_over_relaxation_time_1e10_W_per_m_K2_s": {"300 K": 2.4, "600 K": 8.3, "900 K": 14}, "doping_at_that_power_factor_per_cm3": {"300 K": 1e+21, "600 K": 1e+21, "900 K": 1e+21}, "seebeck_coefficient_at_that_power_factor_microvolt_per_K": {"300 K": -17, "600 K": -31, "900 K": -42}, "overlap_of_these_bands_eV": 0.79}, "ground_state": {"method": "r²SCAN", "program": "our DFT code", "energy_above_hull_meV_per_atom": 0, "magnetic_order_without_4f_moments": "none"}, "notes_on_the_results": {"notes": ["The bands are r²SCAN's, corrected by a fit to HSE06's own levels at 78 k-points. Near the edges the fit misses a point that is left out of it by about 20 meV, on average.", "The bands have an overlap of 0.79 eV, against an overlap of 0.71 eV in r²SCAN. A narrow gap or an overlap can change much with the method, and these results with it. The 4f electrons of Nd are held in the core. That leaves out their moments, which would scatter the carriers, and their levels, which may lie in the gap and trap them.", "Within 0.3 eV of their bottom, the conduction bands have minima at M (3 valleys). Valleys with a barrier of under 15 meV between them count as one.", "These bands leave out spin–orbit coupling, which our DFT code can't give with the PAW files that we made to hold 4f in the core. It would change the coefficient wherever it splits or moves a band's edge. In VASP's r²SCAN, the bands have an overlap of 0.72 eV with it, and an overlap of 0.70 eV without.", "BoltzTraP2 interpolated the bands from 662 k-points that symmetry leaves distinct, and misses further points in and around the overlap by about 2 meV.", "If the real crystal has a gap, even HSE06 may leave it too narrow or closed, since the structure was relaxed without one, which can move the bonds that set it.", "The undoped crystal's own electrons and holes change the coefficient by 10 μV/K or more up to 10²¹ per cm³ at 300 K, up to 10²¹ at 600 K and up to 10²¹ at 900 K, and the second set's often at heavier doping and lower temperature too. Those values hang on the overlap, and on giving electrons and holes the same relaxation time.", "The undoped values hang on the overlap, and the coefficient above all on the assumption that electrons and holes have the same relaxation time. At 300, 600 and 900 K the two sets disagree even in its sign, so the bands alone don't settle it.", "The highest power factor is sought among the dopings of 10¹⁷ to 10²¹ per cm³ that give the coefficient the carriers' own sign, and leave the Fermi level within 0.5 eV of the overlap. At 300, 600 and 900 K it is still rising at one of those limits. At 300, 600 and 900 K its coefficient is under 100 μV/K in size, so the carriers' own conduction of heat would leave a poor thermoelectric."]}, "run_times": {"this_property": ["Our DFT code, r²SCAN single point with band energies, 5 runs (6 atoms, 486 k-points): from 16 s (bands at 10 k-points) to 62 s (bands at 176 k-points) on 4 vCPUs (Intel Xeon), summing to 2.8 min.", "Our DFT code, r²SCAN single point with band energies, 2 runs (6 atoms, 486 k-points, bands at 246 k-points): 12 to 15 s each on 16 vCPUs (AMD EPYC).", "Gaussian-process model of a hybrid's correction to the bands, 4 runs: 2 s each on 4 vCPUs (AMD EPYC), summing to 8 s.", "Our DFT code, HSE06 single point with band energies, 3 runs (6 atoms, 75 k-points, light settings): from 1.9 min (bands at 20 k-points) to 3.1 min (bands at 28 k-points) on 16 vCPUs (AMD EPYC), summing to 7.7 min.", "BoltzTraP2, band interpolation and Boltzmann transport (6 atoms, 11 bands, 662 irreducible k-points): 30 s on 4 vCPUs (AMD EPYC).", "BoltzTraP2, band interpolation and search for valleys (6 atoms, 11 bands, 662 irreducible k-points): 23 s on 4 vCPUs (AMD EPYC).", "Together these used 2.4 vCPU-hours."]}}